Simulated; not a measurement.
{"formula": "Mn(H2SO4)2(HSO4)2", "space_group": "P2_1/c", "property": "Bader charges", "method": {"name": "r²SCAN+U+rVV10 (U = 1.7 eV on Mn), with Bader's analysis of the density", "program": "our DFT code", "known_error": "In our tests on over 100 crystals, our DFT code's and VASP's mean charges of an element differed by 0.01 e in the median, and by about 0.3 e at most, in perchlorates, where our DFT code's match a calculation with all the electrons."}, "notes": ["Sites are numbered by element in the order of the structure's list, and are given only where an element's atoms differ by 0.05 e or more.", "A Bader charge is not an oxidation state: in a salt it's usually smaller, and in an alloy it also counts how the atoms share the space.", "Our own script averages the atoms' charges, and gives any maximum of the density on a bond between two like atoms of a non-metal or metalloid to those atoms.", "The remaining notes are on the crystal's structure and ground state.", "In our tests on oxides of divalent Mn or Ni, the gap in r²SCAN with a U was mostly too narrow, by up to 1.8 eV.", "r²SCAN+U+rVV10 can choose the wrong magnetic order, or give one to a crystal that really has none."], "caution": "The crystal's structure or ground state is in some doubt; see the notes after the results.", "structure": {"cell": {"a": 5.104, "b": 15.274, "c": 7.752, "beta": 104.93}, "sites": [["Mn", "2a", 0, 0, 0], ["H", "4e", 0.1539, 0.2267, 0.7915], ["H", "4e", 0.2745, 0.5254, 0.0875], ["H", "4e", 0.4566, 0.7404, 0.8662], ["S", "4e", 0.1407, 0.6698, 0.2498], ["S", "4e", 0.4173, 0.0858, 0.7497], ["O", "4e", 0.0258, 0.1137, 0.1726], ["O", "4e", 0.0328, 0.2429, 0.3584], ["O", "4e", 0.2855, 0.6302, 0.1335], ["O", "4e", 0.2678, 0.0397, 0.5734], ["O", "4e", 0.3005, 0.0576, 0.8925], ["O", "4e", 0.2947, 0.5661, 0.7144], ["O", "4e", 0.3378, 0.7151, 0.4079], ["O", "4e", 0.36, 0.179, 0.7071]], "relaxed_in": "r²SCAN+U+rVV10 (U = 1.7 eV on Mn)", "starting_structure": "a calculated one from the Materials Project"}, "values": {"mean_charges_e": {"Mn": 1.68, "H": 0.68, "S": 4.08, "O": -1.38}, "charges_of_unlike_sites_e": {"O1": -1.42, "O2": -1.33, "O3": -1.39, "O4": -1.32, "O5": -1.43, "O6": -1.42, "O7": -1.33, "O8": -1.4}, "mean_basin_volumes_Å3": {"Mn": 9.9, "H": 1.3, "S": 3.5, "O": 16.2}}, "ground_state": {"method": "r²SCAN+U+rVV10", "program": "our DFT code", "energy_above_hull_meV_per_atom": 0, "magnetic_order": "ferromagnetic", "kind_of_order_is_decided_in_this_method": false}, "notes_on_the_results": {"notes": ["The remaining notes are on the crystal's structure and ground state.", "The magnetic order is undecided, since the lowest states are too close to rank with confidence.", "The gap depends on the order: in r²SCAN+U+rVV10 and on the same k-points, another state, with opposed spins and no net moment, has a gap that is 0.24 eV wider."]}, "run_times": {"this_property": ["Our DFT code, r²SCAN+U+rVV10 single point with Bader charges (54 atoms, 72 k-points, spin-polarised): 1.9 min on 16 vCPUs (AMD EPYC)."]}}